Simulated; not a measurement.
{"material": "amorphous Si₀.₈Al₀.₂O₁.₃₈N₀.₃₅ on monolayer MoS₂", "family": "amorphous insulators on monolayer channels", "design": {"channel": "MoS2", "host": "Si", "guest": "Al", "share": 0.2, "nitrogen": 0.2}, "what": "one periodic stack of amorphous Si₀.₈Al₀.₂O₁.₃₈N₀.₃₅ and monolayer MoS₂, with two interfaces", "formula": "Al10Mo12H8N18O72S24Si40", "method": "A stack is periodic, with one perfect trigonal prismatic sheet of 12 formula units between the two faces of a film of the insulator. The film was melted and quenched alone by the learned potential PET-MAD, with every mass set to 25 u, and four hydrogens on each face, which extra anions balance (two H₂O in an oxide). Restraints kept it within 21 Å, the anions apart, and each hydrogen on an anion near its face. That potential, with D3's dispersion, laid the sheet on the film and set the stack's height. Then r²SCAN+rVV10 relaxed its atoms for up to about eight steps at Γ, and r²SCAN at one other k-point lined up the sheet and the film's middle by the potentials at their atoms. The insulator's edges are medians over 6 cells of the glass alone, which PET-MAD quenched and r²SCAN relaxed. They are from PBE0 with 1/ε∞ of exact exchange, in one snapshot of PET-MAD's zero-point and 300 K vibrations. The sheet is cut from the 2H crystal, as r²SCAN+rVV10 relaxes that. Its edges are the free sheet's in HSE06, each moved as spin–orbit coupling moves r²SCAN's. The code is our DFT code, but for the crystal, the spin–orbit shifts and the glass's ε∞, which are VASP's. VASP is version 6.6.1, in our patched build r9 for the channel, and its unpatched build for the permittivity. Stacks and cells of the glass are tested by their structures, with limits of our own, and those that fail are left out of the means. A stack fails if its film flew apart in the melt, if its film is polarised, if it holds a molecule of N₂, or if it partly crystallised. A cell of the glass fails for either of the last two reasons, and also counts as partly crystallised if neighbouring cations' bond-order vectors q₆ overlap by over 0.5 on average. One with a bond between two anions is also run in r²SCAN on 2×2×2 k-points, and fails unless it has a gap of at least 0.5 eV there. Any that fail several tests are counted under only one. The method's own check against measurements was made without these tests. A film counts as polarised if its ions' formal charges, such as −2 for O, add up to a dipole of over 15 e Å, or if its potential varies by over 1 eV with depth. That potential is r²SCAN's at the atoms, less the bulk glass's, averaged over each of six layers 3 Å deep, and without the part that the two surfaces share in the median of this design's films. In 1 of the 6 cells of the glass that count, the conduction edge passes over a different number of empty levels in the snapshot than at rest, so its shift with the vibrations is partly a change of level.", "check_against_measurements": {"summary": "This method failed its check, against 20 barriers for holes by photoemission on MoS₂ and WS₂ of one or more layers. A change of insulator was 1.31 eV off (root mean square), where 0.5 was allowed and predicting no change gives 1.28. The values were 1.0 eV off, and the worst, one each of TiO₂ and ZnO, 2.5 eV. Three changes of channel on silica were 0.95 eV off, against 0.57. Six conduction edges by internal photoemission were from 0.4 eV too low to 1.4 eV too high. These figures are from before hydrogen was tethered to the anions in the melt. The channel's gap, which the barrier for electrons subtracts, is unchecked, as are the density, the permittivity and the bonds.", "properties": {}}, "caveats": ["A stack has a gap if r²SCAN gives it over 0.3 eV at its one k-point. The others are averaged in, and the mean is unsound if they are the majority.", "By our own rule, a cell is partly crystallised if its cations' strongest Bragg peak is over half a perfect crystal's. Glassy ones have 0.15 to 0.4 of it, and some lie between.", "The hybrid's gaps of these glasses can miss those of real films by about 2 eV either way. Silica's is 9.9 eV against a measured 8.9 (Afanas'ev and Stesmans, 2000).", "The quick quench leaves defects in some films, such as molecules of water, or silicon with under four anions."], "caution": "Some of these results are doubtful; see the notes after them.", "against_photoemission": "This very pair wasn't compared. In the check's SiO₂ on monolayer MoS₂, the insulator's conduction edge over the channel's valence edge is 1.41 eV above one group's measured value. In the check's SiO₂ on multilayer MoS₂, the insulator's conduction edge over the channel's valence edge is 0.97 eV above one group's measured value. Nitrogen moves the valence edge, and this design may miss by another amount.", "this_stack": {"electron_barrier_ev": 2.361, "hole_barrier_ev": 3.03, "r2scan_gap_at_one_k_point_ev": 2.134}, "mean_of_all_stacks": {"electron_barrier_ev": 2.221, "hole_barrier_ev": 3.17, "percent_with_a_gap": 100.0}, "stacks_in_the_mean": "4 of 16", "partly_crystallised": false, "strongest_bragg_peak_of_the_cations": 0.19, "closest_pair_across_without_hydrogen": {"atoms": "S–O", "angstrom": 2.92}, "hydrogens_on_no_anion": 0, "oxygens_with_two_or_more_hydrogens": 1, "silicons_with_under_four_anions": 1, "quench_ps": 14.4, "structure_from_learned_potential": {"lattice_angstrom": [[11.0, 0.0, 0.0], [-5.5, 9.526, 0.0], [0.0, 0.0, 27.74]], "sites_fractional": [["Mo", 0.1764, 0.6659, 0.0546], ["S", 0.8442, 0.3319, 0.9989], ["S", 0.8426, 0.3329, 0.1111], ["Mo", 0.3432, 0.9993, 0.055], ["S", 0.0103, 0.6656, 0.9984], ["S", 0.0099, 0.6645, 0.1103], ["Mo", 0.1773, 0.166, 0.0557], ["S", 0.8434, 0.8327, 0.9988], ["S", 0.8427, 0.8323, 0.1107], ["Mo", 0.3433, 0.4987, 0.0555], ["S", 0.0124, 0.1667, 0.0], ["S", 0.0094, 0.1642, 0.1112], ["Mo", 0.5092, 0.8322, 0.0549], ["S", 0.1769, 0.4984, 0.9993], ["S", 0.1774, 0.501, 0.111], ["Mo", 0.5091, 0.3322, 0.0551], ["S", 0.177, 0.9999, 0.9992], ["S", 0.1769, 0.9989, 0.1111], ["Mo", 0.6759, 0.6656, 0.0547], ["S", 0.3428, 0.3324, 0.9994], ["S", 0.3437, 0.333, 0.1115], ["Mo", 0.8435, 0.9992, 0.0548], ["S", 0.5083, 0.6647, 0.9991], ["S", 0.5103, 0.6666, 0.1111], ["Mo", 0.6761, 0.166, 0.0548], ["S", 0.3432, 0.833, 0.9988], ["S", 0.3426, 0.8326, 0.1108], ["Mo", 0.8436, 0.499, 0.0545], ["S", 0.5096, 0.1662, 0.999], ["S", 0.5096, 0.1661, 0.111], ["Mo", 0.0102, 0.8318, 0.0548], ["S", 0.6756, 0.4985, 0.9988], ["S", 0.6769, 0.4999, 0.1107], ["Mo", 0.0104, 0.3321, 0.0555], ["S", 0.6765, 0.9995, 0.9989], ["S", 0.6765, 0.9995, 0.1109], ["Si", 0.0381, 0.5035, 0.8352], ["O", 0.6247, 0.2538, 0.7324], ["N", 0.2122, 0.2699, 0.2661], ["O", 0.1864, 0.8531, 0.6766], ["N", 0.1461, 0.549, 0.7126], ["O", 0.7705, 0.2685, 0.6509], ["O", 0.4635, 0.7817, 0.5745], ["O", 0.7105, 0.6883, 0.4431], ["O", 0.4305, 0.0149, 0.3515], ["Al", 0.5876, 0.5853, 0.2967], ["N", 0.5778, 0.6594, 0.5269], ["O", 0.7812, 0.7126, 0.5963], ["N", 0.3282, 0.499, 0.6632], ["O", 0.5875, 0.0098, 0.6293], ["Si", 0.2099, 0.217, 0.4013], ["O", 0.4632, 0.8324, 0.8207], ["O", 0.1731, 0.0246, 0.6103], ["Si", 0.1997, 0.5234, 0.3883], ["O", 0.6539, 0.8065, 0.8965], ["Si", 0.2737, 0.3857, 0.4645], ["Si", 0.739, 0.1024, 0.5048], ["O", 0.4069, 0.8145, 0.289], ["Si", 0.8428, 0.5219, 0.4952], ["Si", 0.0987, 0.3309, 0.2602], ["Si", 0.8191, 0.2105, 0.3149], ["N", 0.8533, 0.3869, 0.2925], ["Si", 0.5231, 0.3423, 0.6268], ["Si", 0.0606, 0.0794, 0.6056], ["O", 0.8615, 0.5027, 0.7095], ["O", 0.37, 0.1882, 0.3103], ["O", 0.9659, 0.226, 0.2946], ["Si", 0.7293, 0.3491, 0.6904], ["Al", 0.2553, 0.5491, 0.7637], ["Si", 0.2492, 0.6286, 0.4857], ["O", 0.0496, 0.5031, 0.3591], ["Si", 0.9662, 0.9399, 0.7036], ["O", 0.6224, 0.4534, 0.2875], ["O", 0.6079, 0.2815, 0.3698], ["Si", 0.0344, 0.5311, 0.3003], ["O", 0.329, 0.6296, 0.3539], ["O", 0.7189, 0.1706, 0.8941], ["N", 0.3664, 0.9911, 0.7552], ["O", 0.8081, 0.6138, 0.7903], ["O", 0.1268, 0.5561, 0.6136], ["O", 0.9424, 0.9323, 0.4716], ["Al", 0.0169, 0.806, 0.2641], ["O", 0.1915, 0.6815, 0.5291], ["O", 0.4382, 0.681, 0.7504], ["Si", 0.881, 0.7868, 0.4439], ["Si", 0.2322, 0.5829, 0.6591], ["O", 0.4167, 0.7415, 0.4807], ["O", 0.028, 0.3153, 0.2073], ["Si", 0.1891, 0.8901, 0.6201], ["O", 0.654, 0.4267, 0.6643], ["Al", 0.2362, 0.2336, 0.7636], ["O", 0.3372, 0.9188, 0.5993], ["Si", 0.2544, 0.3207, 0.6612], ["Si", 0.5336, 0.7355, 0.8035], ["O", 0.8549, 0.7522, 0.2932], ["Si", 0.9666, 0.7067, 0.8102], ["Si", 0.8633, 0.2019, 0.868], ["O", 0.1659, 0.2344, 0.7076], ["N", 0.6973, 0.5216, 0.5152], ["O", 0.3785, 0.2788, 0.6558], ["O", 0.0579, 0.6818, 0.2894], ["O", 0.616, 0.9895, 0.7483], ["Si", 0.788, 0.7983, 0.645], ["O", 0.129, 0.9813, 0.2791], ["O", 0.5728, 0.5472, 0.7326], ["O", 0.9779, 0.3712, 0.871], ["O", 0.1253, 0.1452, 0.8131], ["N", 0.1691, 0.5113, 0.2758], ["N", 0.1675, 0.2002, 0.4642], ["Si", 0.5082, 0.9685, 0.3114], ["O", 0.9238, 0.824, 0.3877], ["Al", 0.9785, 0.5621, 0.4127], ["O", 0.1999, 0.5656, 0.8205], ["O", 0.9209, 0.1156, 0.9001], ["O", 0.8434, 0.5714, 0.3632], ["Al", 0.7615, 0.6075, 0.7304], ["O", 0.3039, 0.4192, 0.7708], ["Si", 0.009, 0.0914, 0.4932], ["Si", 0.198, 0.888, 0.7338], ["Si", 0.4377, 0.169, 0.3593], ["O", 0.9892, 0.862, 0.8258], ["O", 0.6297, 0.7595, 0.6581], ["Si", 0.5324, 0.7833, 0.5235], ["N", 0.8556, 0.7645, 0.6957], ["Si", 0.82, 0.7091, 0.3486], ["O", 0.8238, 0.2315, 0.3723], ["N", 0.1165, 0.986, 0.7384], ["N", 0.4258, 0.2866, 0.7794], ["O", 0.5343, 0.4653, 0.5932], ["Al", 0.7326, 0.259, 0.4183], ["Si", 0.4432, 0.8664, 0.6173], ["O", 0.6969, 0.8307, 0.7957], ["O", 0.9941, 0.7799, 0.2032], ["Si", 0.4693, 0.46, 0.7804], ["O", 0.6587, 0.1322, 0.4624], ["Al", 0.7209, 0.4213, 0.3275], ["N", 0.1614, 0.6026, 0.4338], ["O", 0.6656, 0.9355, 0.5144], ["N", 0.231, 0.3892, 0.4037], ["O", 0.1442, 0.2468, 0.6167], ["O", 0.8408, 0.1446, 0.8138], ["O", 0.4455, 0.4461, 0.4627], ["Al", 0.4925, 0.6373, 0.6929], ["Si", 0.4886, 0.1769, 0.7697], ["O", 0.4527, 0.6021, 0.2734], ["O", 0.9269, 0.5203, 0.544], ["N", 0.837, 0.4242, 0.4483], ["O", 0.9135, 0.001, 0.7515], ["N", 0.0782, 0.7283, 0.7614], ["O", 0.0643, 0.7524, 0.5939], ["Si", 0.2016, 0.1348, 0.3006], ["O", 0.0138, 0.0653, 0.5504], ["O", 0.1285, 0.1347, 0.3533], ["O", 0.6557, 0.6622, 0.3515], ["Si", 0.598, 0.5715, 0.4799], ["Si", 0.6627, 0.1681, 0.6076], ["Si", 0.016, 0.5605, 0.7388], ["O", 0.7374, 0.1763, 0.5567], ["Si", 0.3401, 0.6391, 0.2955], ["N", 0.9276, 0.9766, 0.6462], ["Al", 0.7627, 0.0033, 0.7763], ["Si", 0.6562, 0.5954, 0.5634], ["O", 0.3681, 0.7491, 0.6601], ["O", 0.5108, 0.581, 0.8223], ["O", 0.5508, 0.2249, 0.6019], ["N", 0.6669, 0.0747, 0.2955], ["O", 0.9435, 0.6834, 0.4626], ["O", 0.2383, 0.4769, 0.5012], ["O", 0.004, 0.6278, 0.8527], ["Si", 0.0748, 0.6225, 0.5709], ["O", 0.9, 0.1507, 0.4881], ["Si", 0.0332, 0.9939, 0.7906], ["O", 0.5451, 0.1173, 0.8142], ["O", 0.3487, 0.1918, 0.4017], ["O", 0.954, 0.4503, 0.7836], ["Si", 0.4922, 0.9642, 0.7853], ["H", 0.0338, 0.861, 0.1828], ["H", 0.304, 0.3219, 0.2478], ["H", 0.0799, 0.3877, 0.1837], ["H", 0.8251, 0.3791, 0.257], ["H", 0.6447, 0.1546, 0.8717], ["H", 0.732, 0.9016, 0.8991], ["H", 0.0109, 0.1298, 0.89], ["H", 0.6978, 0.7512, 0.8901]]}, "structure_after_r2scan": {"lattice_angstrom": [[11.0, 0.0, 0.0], [-5.5, 9.526, 0.0], [0.0, 0.0, 27.74]], "sites_fractional": [["Mo", 0.1948, 0.643, 0.0502], ["S", 0.8624, 0.3087, 0.9941], ["S", 0.8606, 0.3092, 0.1066], ["Mo", 0.362, 0.9759, 0.0506], ["S", 0.0284, 0.6428, 0.9937], ["S", 0.028, 0.6417, 0.1064], ["Mo", 0.1957, 0.1428, 0.0514], ["S", 0.8615, 0.8094, 0.9941], ["S", 0.8615, 0.809, 0.1067], ["Mo", 0.3619, 0.4758, 0.0508], ["S", 0.0308, 0.143, 0.9955], ["S", 0.028, 0.142, 0.1074], ["Mo", 0.5283, 0.8092, 0.0504], ["S", 0.1948, 0.4752, 0.9943], ["S", 0.1951, 0.4771, 0.1067], ["Mo", 0.5286, 0.3093, 0.0507], ["S", 0.1953, 0.9766, 0.9945], ["S", 0.1951, 0.9751, 0.1069], ["Mo", 0.6951, 0.6425, 0.0505], ["S", 0.3614, 0.309, 0.9946], ["S", 0.3627, 0.3099, 0.1074], ["Mo", 0.8619, 0.976, 0.0506], ["S", 0.528, 0.6418, 0.9944], ["S", 0.5288, 0.643, 0.1069], ["Mo", 0.6949, 0.1424, 0.0502], ["S", 0.362, 0.8097, 0.994], ["S", 0.3615, 0.809, 0.1067], ["Mo", 0.8619, 0.4758, 0.05], ["S", 0.5281, 0.1427, 0.9942], ["S", 0.5288, 0.1425, 0.1068], ["Mo", 0.0281, 0.8087, 0.0504], ["S", 0.6946, 0.4756, 0.994], ["S", 0.696, 0.4761, 0.1067], ["Mo", 0.0282, 0.3089, 0.0509], ["S", 0.6952, 0.9756, 0.9941], ["S", 0.6948, 0.976, 0.1067], ["Si", 0.0274, 0.5094, 0.8377], ["O", 0.6174, 0.2633, 0.732], ["N", 0.2064, 0.2703, 0.2644], ["O", 0.1798, 0.8531, 0.6782], ["N", 0.1448, 0.5576, 0.7158], ["O", 0.7673, 0.2752, 0.6521], ["O", 0.4578, 0.7833, 0.577], ["O", 0.7053, 0.6895, 0.4428], ["O", 0.4261, 0.0243, 0.3511], ["Al", 0.5785, 0.588, 0.2997], ["N", 0.5737, 0.6645, 0.5274], ["O", 0.7746, 0.7178, 0.5973], ["N", 0.325, 0.5072, 0.6653], ["O", 0.5844, 0.0154, 0.6307], ["Si", 0.2067, 0.2223, 0.4017], ["O", 0.4624, 0.8484, 0.8221], ["O", 0.1717, 0.0313, 0.6138], ["Si", 0.1954, 0.528, 0.3896], ["O", 0.584, 0.7769, 0.8815], ["Si", 0.2686, 0.3894, 0.4656], ["Si", 0.7345, 0.1067, 0.5069], ["O", 0.4027, 0.8206, 0.29], ["Si", 0.8387, 0.5258, 0.4967], ["Si", 0.094, 0.3332, 0.2603], ["Si", 0.8145, 0.2156, 0.3155], ["N", 0.8506, 0.3938, 0.2941], ["Si", 0.5198, 0.3506, 0.6289], ["Si", 0.0595, 0.0865, 0.6074], ["O", 0.8601, 0.5089, 0.7101], ["O", 0.378, 0.2115, 0.3125], ["O", 0.961, 0.2308, 0.2951], ["Si", 0.7268, 0.3577, 0.6911], ["Al", 0.2539, 0.5626, 0.7684], ["Si", 0.2444, 0.6329, 0.4873], ["O", 0.0437, 0.5014, 0.3612], ["Si", 0.9603, 0.9443, 0.7041], ["O", 0.6238, 0.4646, 0.2906], ["O", 0.6076, 0.2902, 0.3723], ["Si", 0.0325, 0.5337, 0.3025], ["O", 0.3228, 0.636, 0.355], ["O", 0.7047, 0.1556, 0.8925], ["N", 0.3606, 0.9991, 0.756], ["O", 0.7998, 0.6174, 0.7901], ["O", 0.1228, 0.566, 0.6167], ["O", 0.9335, 0.9339, 0.4743], ["Al", 0.0385, 0.8173, 0.266], ["O", 0.1855, 0.6841, 0.5309], ["O", 0.4359, 0.6898, 0.7555], ["Si", 0.8761, 0.7904, 0.4453], ["Si", 0.2284, 0.5896, 0.662], ["O", 0.4116, 0.7469, 0.4828], ["O", 0.0254, 0.32, 0.2073], ["Si", 0.1848, 0.8946, 0.6222], ["O", 0.6546, 0.4391, 0.665], ["Al", 0.2302, 0.2449, 0.7666], ["O", 0.3328, 0.9211, 0.6017], ["Si", 0.2521, 0.3291, 0.6637], ["Si", 0.5352, 0.7464, 0.8117], ["O", 0.88, 0.7738, 0.2944], ["Si", 0.9572, 0.7121, 0.8108], ["Si", 0.8552, 0.204, 0.8671], ["O", 0.1629, 0.2431, 0.71], ["N", 0.693, 0.5265, 0.5161], ["O", 0.3773, 0.2879, 0.6588], ["O", 0.0678, 0.6893, 0.2944], ["O", 0.6113, 0.9987, 0.7473], ["Si", 0.782, 0.8048, 0.6458], ["O", 0.1522, 0.9923, 0.2807], ["O", 0.5652, 0.5543, 0.7328], ["O", 0.9612, 0.3747, 0.8725], ["O", 0.117, 0.1497, 0.8142], ["N", 0.1647, 0.5124, 0.2774], ["N", 0.1601, 0.2038, 0.4642], ["Si", 0.5034, 0.9765, 0.3112], ["O", 0.926, 0.8337, 0.39], ["Al", 0.9752, 0.568, 0.4143], ["O", 0.1908, 0.5724, 0.8247], ["O", 0.9162, 0.1211, 0.8988], ["O", 0.8455, 0.582, 0.3649], ["Al", 0.7528, 0.6119, 0.7303], ["O", 0.298, 0.4291, 0.7742], ["Si", 0.0047, 0.0947, 0.4947], ["Si", 0.1916, 0.8927, 0.7351], ["Si", 0.4379, 0.1794, 0.3608], ["O", 0.9803, 0.8675, 0.8258], ["O", 0.6246, 0.7681, 0.6595], ["Si", 0.5267, 0.7873, 0.5256], ["N", 0.849, 0.7695, 0.6962], ["Si", 0.8305, 0.7248, 0.3479], ["O", 0.8178, 0.2325, 0.3731], ["N", 0.1087, 0.9892, 0.7389], ["N", 0.4192, 0.2948, 0.7804], ["O", 0.5283, 0.4695, 0.5938], ["Al", 0.7316, 0.2629, 0.4201], ["Si", 0.4404, 0.8706, 0.6196], ["O", 0.6947, 0.8416, 0.7959], ["O", 0.0284, 0.7837, 0.2053], ["Si", 0.4646, 0.4686, 0.7809], ["O", 0.6549, 0.1356, 0.4639], ["Al", 0.7215, 0.4307, 0.3301], ["N", 0.1579, 0.6079, 0.4351], ["O", 0.66, 0.9404, 0.5175], ["N", 0.229, 0.3952, 0.4047], ["O", 0.143, 0.2537, 0.6189], ["O", 0.838, 0.1545, 0.812], ["O", 0.4405, 0.45, 0.4639], ["Al", 0.4865, 0.6518, 0.6959], ["Si", 0.4817, 0.1855, 0.7696], ["O", 0.4468, 0.6066, 0.2757], ["O", 0.9214, 0.5255, 0.5463], ["N", 0.8354, 0.4286, 0.45], ["O", 0.9083, 0.0087, 0.7509], ["N", 0.072, 0.7344, 0.7632], ["O", 0.0599, 0.7603, 0.5945], ["Si", 0.2081, 0.1454, 0.3009], ["O", 0.017, 0.0734, 0.5517], ["O", 0.129, 0.1437, 0.3526], ["O", 0.6674, 0.6842, 0.349], ["Si", 0.5937, 0.5756, 0.4807], ["Si", 0.6582, 0.174, 0.6094], ["Si", 0.0122, 0.5673, 0.7406], ["O", 0.7321, 0.1829, 0.5582], ["Si", 0.3336, 0.6448, 0.2965], ["N", 0.9236, 0.9828, 0.6467], ["Al", 0.7579, 0.0115, 0.7749], ["Si", 0.6507, 0.6, 0.5643], ["O", 0.3687, 0.756, 0.6636], ["O", 0.511, 0.585, 0.824], ["O", 0.5463, 0.2312, 0.6047], ["N", 0.6614, 0.0845, 0.2949], ["O", 0.939, 0.6876, 0.4643], ["O", 0.2336, 0.4808, 0.5023], ["O", 0.9914, 0.633, 0.8543], ["Si", 0.0697, 0.6286, 0.5729], ["O", 0.8956, 0.1543, 0.4907], ["Si", 0.0258, 0.9999, 0.7906], ["O", 0.5427, 0.1288, 0.8135], ["O", 0.3446, 0.1956, 0.4034], ["O", 0.948, 0.4571, 0.7853], ["Si", 0.4894, 0.9747, 0.785], ["H", 0.0548, 0.8598, 0.1832], ["H", 0.2867, 0.3105, 0.2404], ["H", 0.0782, 0.3917, 0.1837], ["H", 0.8212, 0.387, 0.2588], ["H", 0.6355, 0.1567, 0.8711], ["H", 0.6525, 0.8738, 0.8895], ["H", 0.0104, 0.1437, 0.8909], ["H", 0.6247, 0.7201, 0.8907]]}, "definitions": "The barrier for holes is the channel's valence edge less the insulator's, and that for electrons is the insulator's conduction edge less the channel's. By our own rule, the glass's valence edge passes over one filled level for every 20 anions, which in oxides usually puts it 0.2 to 0.7 eV under the highest, and with nitrogen can put it further. Its conduction edge passes over up to as many empty levels that are spread over fewer than ten atoms.", "notes_on_the_results": {"caveats": ["The barriers rest on the dipoles of the film's faces, which the potential and the assumed amount of hydrogen set, and the standard errors leave that out. The potential feels no long-range field, and nothing keeps a film unpolarised. So a stack's barriers are for the film's middle, between faces whose own can differ by up to 1 eV in the stacks that count. An insulator that is grown on a sheet may meet it quite differently, and its screening of the sheet's gap isn't included."]}, "run_times": ["r²SCAN and HSE06 on the channel in our DFT code, 2 runs (3 to 12 atoms): 8 to 30 s each on 16 vCPUs (AMD EPYC, Intel Xeon).", "melt, quench and vibrations of the glass with PET-MAD, 6 runs (120 atoms): 2,501 to 3,074 s each on 4 vCPUs (AMD EPYC).", "r²SCAN relaxation of the glass in our DFT code, 6 runs (120 atoms): 108 to 483 s each on 16 vCPUs (AMD EPYC, Intel Xeon).", "levels of the glass in our DFT code, once with HSE06 and twice with dielectric-dependent PBE0, 6 runs (120 atoms): 172 to 740 s each on 16 vCPUs (AMD EPYC, Intel Xeon).", "melt and quench of the film with PET-MAD, 16 runs (148 atoms): 1,527 to 3,148 s each on 4 vCPUs (AMD EPYC, Intel Xeon).", "relaxation of the sheet on the film with PET-MAD and D3, 16 runs (184 atoms): 386 to 922 s each on 4 vCPUs (AMD EPYC, Intel Xeon).", "r²SCAN+rVV10 relaxation of the stack in our DFT code, 16 runs (184 atoms): 56 to 193 s each on 16 vCPUs (AMD EPYC, Intel Xeon)."]}